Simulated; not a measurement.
{"formula": "GdCo3B2", "space_group": "P6/mmm", "property": "Mössbauer parameters", "of": {"nucleus": "155Gd"}, "method": {"name": "r²SCAN", "program": "dft", "known_error": "In our tests its isomer shifts missed 17 measured ones by 0.02 mm/s on average, of a range of 0.7."}, "notes": ["The parameters are for atoms at rest. Velocities are for the γ ray of 86.5 keV. The coupling is eQVzz, for the ground level's tabulated quadrupole moment Q of +1270 mb (Stone, IAEA, INDC(NDS)-0833, 2021).", "The isomer shift is against a source in SmPd₃, from the density at the nucleus by a straight line that is fitted to the measured shifts of 17 sites. Thirteen of those sites are in closely related silicides, and none is in an oxide. In our tests on three metals, Vzz was 0.4 to 1.6 times the measured one.", "Spin–orbit coupling is left out, which can move the gradients at and beside Gd. In our tests it moved some heavy elements' by next to nothing, and Bi's in Bi₂Se₃ by over half.", "The gradients are those of the magnetic state, whose order, uneven filling of the orbitals or slight distortion can give a site a gradient or an asymmetry that the structure's symmetry forbids.", "The remaining notes are on the crystal's structure and ground state.", "r²SCAN puts the magnetic metals Cr, Fe and Co too low in energy beside many of their compounds, so one that has been made can seem unstable, most of all where that element is among its competing phases.", "A non-collinear magnetic order, of which none was calculated, may be lower.", "r²SCAN can give a metal moments that are too large, or that the real one lacks, and can choose the wrong order."], "caution": "The crystal's structure or ground state is in some doubt; see the notes after the results.", "structure": {"cell": {"a": 5.062, "c": 2.936}, "sites": [["Gd", "1a", 0, 0, 0], ["Co", "3g", 0.5, 0, 0.5], ["B", "2c", "1/3", "2/3", 0]], "relaxed_in": "r²SCAN", "starting_structure": "a measured one from the Crystallography Open Database"}, "values": {"sites": {"Gd": {"isomer_shift_mm_per_s": 0.23, "quadrupole_coupling_mm_per_s": 17.12, "Vzz_1e21_V_per_m2": 38.9, "asymmetry": 0, "Vzz_axis": "along c (towards a neighbouring Gd)"}}}, "ground_state": {"method": "r²SCAN", "program": "dft", "energy_above_hull_meV_per_atom": 36, "magnetic_order": "antiferromagnetic", "kind_of_order_is_decided_in_this_method": false}, "notes_on_the_results": {"notes": ["No hyperfine field is given, since in our tests at Eu and Gd its contact part was 3 to 8 times the whole measured field.", "The remaining notes are on the crystal's structure and ground state.", "The magnetic order is undecided, since the lowest states are too close to rank with confidence."]}, "run_times": {"this_property": ["r²SCAN single point with electric field gradients, 2 runs (12 atoms, spin-polarised): 35 s (672 k-points) and 66 s (1,350 k-points) on 16 vCPUs (AMD EPYC)."]}}